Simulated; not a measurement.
{"material": "amorphous SiO₂/largely crystalline HfO₂ with an oxide layer of 50% Al and 50% Ta, at 10.9×10¹⁴ cations/cm²", "family": "thinner and thicker dipole layers between amorphous silica and largely crystalline hafnia", "design": {"dopant": "Ta", "codopant": "Al", "share": 50, "cations": 12}, "added_cations_1e14_per_cm2": {"Al": 5.44, "Ta": 5.44}, "method": "Learned potentials made this structure. NEP89 quenched the two films, and PET-MAD relaxed them, and then, with every mass set to 25 u, melted the middle of the stack at 5000 K, held it at 3200 K for 4.5 ps, cooled it to 1400 K in 9 ps and then to 100 K, and relaxed it. r²SCAN at 500 eV (PAW, Γ point, dipole correction) then relaxed it for up to 12 steps, towards 0.12 eV/Å. Atoms tagged 0 stayed where the potentials put them, and those tagged 2 moved as one body. The undoped stacks' and crystalline oxides' values were calculated beforehand in the DFT code, with the same PAW files. A threshold shift is the vacuum step of a blank, which is the same stack with a layer of HfO₂, less this stack's. The blank's layer has as many cations as this one. What HSE06 adds to the blank is taken from a blank with eight. No cell was tested for whether bonds still join the silica to the hafnia.", "check_against_measurements": "At this dose the method failed its check. With La, Al and Y, mean shifts from the blank were 0.37 V off, where predicting no shift gives 0.29, though the three came out in the measured order. From the stack with no layer, which wasn't the check's zero, they were 0.20 V off. The measured values were interpolated or scaled from other doses, and the other elements and quantities are unchecked at this one. Measured with Al alone, in other stacks: +40 mV for each 10¹⁴/cm² (Suarez-Segovia et al., IEEE Electron Device Letters), and +0.12 V for 0.56 nm of its oxide (Zheng et al., IEEE Transactions on Electron Devices, 2022). Measured with Ta alone, in other stacks: about +0.1 V from a cap of unknown dose (Sato et al., VLSI Symposium 2008).", "limits": "There is no silicon channel, gate metal or fixed charge, and the layer was put at the interface by hand. The potentials have no explicit long-range electrostatics. PET-MAD's energies favour large dipoles more than r²SCAN's do, so it probably exaggerates differences between layers. The slab's free faces can set its gap. The melt's height is fixed by an assumed volume for each oxide, which the added thickness mostly repeats.", "note": "This is one small glass. Its step scatters from glass to glass by 0.6 to 1.2 V, depending on the layer, so only the mean of many is a prediction. A state's shares are as the DFT code divides it among the atoms, and another division would give other shares.", "zero_of_the_shifts": "The blank only adds HfO₂ to HfO₂, which should shift nothing, yet its vacuum step lies 0.41 ± 0.05 V from that of the stack with no layer, for an unknown cause. So the zero of these shifts is unsure by about that much, and those from the blank were mostly more negative than the measured ones.", "threshold_shift_of_all_cells_V": {"mean": 0.024, "standard_error": 0.073, "cells": 128, "mean_from_the_stack_with_no_layer": 0.434}, "r2SCAN": {"vacuum_step_hafnia_less_silica_eV": -0.99, "slab_gap_eV": 3.34, "highest_filled_state_shares": {"O": 0.95, "Si": 0.0, "Hf": 0.05, "Ta": 0.0, "Al": 0.0}, "lowest_empty_state_shares": {"O": 0.33, "Si": 0.0, "Hf": 0.03, "Ta": 0.62, "Al": 0.01}, "threshold_shift_V": -0.683, "largest_force_left_eV_per_angstrom": 0.296, "dopants": {"Al": {"effective_coordination_number": 4.2, "oxygen_bond_angstrom": 1.807, "share_of_its_oxygens_on_Si": 0.17, "share_of_its_oxygens_on_Hf": 0.39}, "Ta": {"effective_coordination_number": 4.84, "oxygen_bond_angstrom": 1.942, "share_of_its_oxygens_on_Si": 0.19, "share_of_its_oxygens_on_Hf": 0.35}}, "Si_O_Si_bridges": 44, "oxygens_on_one_Si": 8, "O_O_bonds": 0}, "structure_from_the_learned_potentials": {"cell_angstrom": [10.5, 10.5, 31.0], "elements": "O O O O O Si Si O Si Si Si Si O O O O O O Si O O O Si O Si Si O Si Si O O O O O O Si O O O O Si O O O O Si Si Si O O O Si Si Si O O O O O O O Si O O O Si O O Si Si O O Hf O O O Hf Hf O O O O Hf O O Hf O O Hf O Hf O O O Hf O O O O O Hf Hf O O O O O O O Hf O O O O O O O Hf Hf Hf Hf O O O O O Hf O O Hf Hf O O Hf Hf O O Hf Hf O Hf Hf O O Ta Ta Ta Al O O O O Al O O Al O O O O O O O Al O Al O Ta Ta Al O O O O Ta O O O O O", "tags": "000111011101001011000011101100111010001100010100101011000010011110001111122112112121112111222211122221122222211211121122211122222212112112111221111111111111111111111111111111111111", "positions_angstrom": [[0.65, 7.372, 8.942], [7.923, 1.244, 9.171], [8.606, 9.774, 6.158], [0.873, 8.466, 13.744], [2.91, 0.289, 11.339], [7.787, 6.82, 10.348], [7.054, 9.508, 6.601], [6.514, 7.541, 11.024], [8.046, 2.823, 9.516], [8.932, 5.107, 12.665], [3.577, 5.791, 7.533], [5.092, 7.777, 11.695], [9.646, 9.429, 8.466], [1.666, 3.479, 5.606], [9.027, 7.845, 10.456], [0.365, 2.667, 7.704], [1.493, 3.59, 10.761], [3.938, 7.46, 10.603], [6.63, 6.561, 7.336], [2.725, 1.775, 7.228], [2.504, 6.864, 6.934], [7.392, 6.573, 8.781], [1.824, 4.034, 14.569], [0.49, 1.373, 11.554], [5.551, 2.821, 11.586], [6.426, 0.661, 8.908], [5.29, 0.303, 9.983], [0.095, 2.938, 11.291], [10.016, 9.482, 6.898], [9.395, 3.806, 5.833], [9.47, 3.023, 10.172], [8.188, 5.499, 11.228], [1.529, 6.667, 11.358], [0.58, 0.2, 6.715], [5.406, 1.336, 12.262], [1.262, 1.297, 7.717], [8.175, 3.65, 8.146], [7.003, 2.709, 5.907], [6.715, 3.064, 10.464], [5.702, 3.851, 12.794], [0.353, 3.848, 6.558], [1.536, 0.612, 9.146], [5.041, 6.431, 7.625], [4.04, 2.852, 10.944], [3.737, 4.37, 6.787], [6.642, 3.681, 14.124], [5.783, 1.675, 6.216], [3.136, 2.977, 6.222], [9.938, 3.808, 12.48], [4.432, 2.27, 5.489], [3.923, 5.386, 17.359], [7.929, 3.869, 6.56], [2.842, 6.234, 10.503], [1.395, 0.298, 10.725], [6.676, 9.743, 8.174], [6.801, 7.912, 6.431], [5.627, 1.62, 7.851], [6.175, 0.134, 5.774], [9.794, 6.339, 13.182], [0.434, 5.36, 7.174], [0.163, 8.031, 6.481], [10.253, 8.517, 9.676], [0.628, 9.372, 10.745], [7.865, 4.706, 13.819], [5.104, 7.356, 13.261], [0.928, 6.899, 7.387], [2.892, 5.455, 8.964], [7.207, 5.324, 6.449], [4.53, 0.292, 11.389], [2.852, 3.721, 11.637], [3.509, 5.177, 11.538], [2.399, 3.399, 13.168], [0.23, 2.425, 20.087], [1.58, 0.14, 23.498], [10.324, 8.246, 25.508], [7.258, 3.898, 20.759], [5.098, 7.033, 17.556], [3.327, 1.557, 23.981], [1.729, 6.159, 19.603], [3.433, 8.111, 18.083], [6.828, 0.187, 25.453], [3.361, 1.225, 21.849], [10.325, 6.806, 23.984], [7.364, 0.096, 16.984], [5.184, 7.196, 19.654], [8.474, 5.169, 21.456], [5.076, 7.92, 23.694], [1.517, 8.833, 19.556], [1.725, 10.395, 21.371], [10.359, 1.337, 21.854], [5.076, 9.393, 25.083], [8.587, 5.392, 23.499], [3.326, 0.188, 25.454], [8.573, 7.918, 23.697], [2.27, 4.377, 18.376], [3.536, 9.293, 21.187], [6.485, 2.613, 18.235], [6.822, 8.246, 25.511], [5.076, 2.672, 23.691], [6.828, 5.436, 25.453], [5.077, 4.143, 25.082], [1.48, 5.21, 21.444], [9.355, 8.156, 15.709], [10.329, 5.437, 25.458], [3.327, 5.438, 25.456], [3.327, 8.248, 25.509], [8.588, 0.14, 23.499], [1.579, 5.39, 23.499], [10.329, 0.186, 25.456], [8.723, 9.116, 17.42], [10.404, 6.601, 21.727], [8.577, 2.669, 23.696], [1.443, 0.954, 19.801], [10.311, 9.332, 21.45], [1.055, 5.277, 17.005], [1.576, 7.918, 23.698], [10.112, 7.392, 17.998], [3.249, 7.646, 20.123], [3.325, 6.808, 23.983], [6.824, 6.807, 23.984], [1.577, 9.393, 25.084], [0.666, 3.002, 18.052], [8.791, 1.61, 19.792], [10.198, 4.065, 21.284], [5.081, 0.144, 23.498], [10.328, 2.996, 25.506], [8.577, 9.392, 25.083], [6.825, 2.997, 25.507], [1.579, 2.669, 23.694], [1.579, 4.142, 25.083], [10.305, 7.838, 20.091], [3.329, 2.996, 25.508], [7.077, 6.677, 21.832], [6.998, 7.805, 20.216], [6.826, 1.559, 23.983], [7.254, 7.559, 17.909], [6.821, 9.386, 21.358], [8.58, 4.142, 25.083], [5.126, 0.292, 21.306], [8.808, 4.116, 18.495], [8.562, 0.164, 21.332], [10.328, 1.556, 23.982], [5.078, 5.393, 23.497], [8.573, 6.416, 19.777], [5.195, 3.762, 17.205], [0.316, 9.681, 15.087], [5.276, 9.054, 14.319], [7.823, 0.918, 15.268], [1.531, 0.637, 14.975], [3.062, 6.518, 21.792], [6.36, 5.216, 17.865], [1.99, 3.669, 20.275], [1.905, 9.206, 17.763], [1.622, 5.683, 14.375], [7.11, 2.179, 14.316], [0.952, 6.83, 13.016], [5.457, 0.248, 19.33], [9.043, 5.482, 16.461], [5.241, 8.089, 15.896], [6.808, 9.964, 14.464], [4.919, 9.386, 12.132], [6.857, 1.312, 21.841], [5.005, 1.667, 16.525], [8.089, 5.786, 18.032], [1.499, 8.169, 16.275], [6.004, 0.924, 17.839], [2.818, 3.181, 15.65], [9.856, 3.627, 16.73], [0.19, 6.778, 16.264], [7.739, 2.992, 19.384], [9.318, 0.145, 14.706], [8.679, 9.119, 19.548], [2.768, 0.204, 17.301], [8.747, 2.266, 16.352], [3.176, 1.185, 15.829], [0.365, 3.525, 15.108], [4.008, 10.418, 14.656], [5.748, 4.137, 15.415], [0.091, 9.942, 17.199], [3.777, 3.104, 18.279]]}, "structure_after_r2SCAN": {"cell_angstrom": [10.5, 10.5, 31.0], "elements": "O O O O O Si Si O Si Si Si Si O O O O O O Si O O O Si O Si Si O Si Si O O O O O O Si O O O O Si O O O O Si Si Si O O O Si Si Si O O O O O O O Si O O O Si O O Si Si O O Hf O O O Hf Hf O O O O Hf O O Hf O O Hf O Hf O O O Hf O O O O O Hf Hf O O O O O O O Hf O O O O O O O Hf Hf Hf Hf O O O O O Hf O O Hf Hf O O Hf Hf O O Hf Hf O Hf Hf O O Ta Ta Ta Al O O O O Al O O Al O O O O O O O Al O Al O Ta Ta Al O O O O Ta O O O O O", "tags": "000111011101001011000011101100111010001100010100101011000010011110001111122112112121112111222211122221122222211211121122211122222212112112111221111111111111111111111111111111111111", "positions_angstrom": [[0.65, 7.372, 8.942], [7.923, 1.244, 9.171], [8.606, 9.774, 6.158], [1.278, 8.352, 13.686], [2.98, 0.173, 11.321], [7.842, 6.778, 10.332], [7.054, 9.508, 6.601], [6.557, 7.373, 11.084], [8.108, 2.808, 9.512], [9.124, 5.096, 12.564], [3.577, 5.791, 7.533], [5.134, 7.696, 11.71], [9.646, 9.429, 8.466], [1.666, 3.479, 5.606], [9.022, 7.867, 10.452], [0.365, 2.667, 7.704], [1.634, 3.509, 10.61], [3.98, 7.455, 10.595], [6.63, 6.561, 7.336], [2.725, 1.775, 7.228], [2.504, 6.864, 6.934], [7.392, 6.573, 8.781], [2.049, 3.851, 14.462], [0.613, 1.357, 11.558], [5.646, 2.732, 11.594], [6.426, 0.661, 8.908], [5.323, 0.283, 9.994], [0.236, 2.904, 11.204], [10.016, 9.482, 6.898], [9.395, 3.806, 5.833], [9.553, 2.94, 10.142], [8.361, 5.45, 11.134], [1.594, 6.556, 11.295], [0.58, 0.2, 6.715], [5.428, 1.266, 12.288], [1.262, 1.297, 7.717], [8.175, 3.65, 8.146], [7.003, 2.709, 5.907], [6.816, 3.044, 10.505], [5.854, 3.702, 12.847], [0.353, 3.848, 6.558], [1.536, 0.612, 9.146], [5.041, 6.431, 7.625], [4.189, 2.807, 10.862], [3.737, 4.37, 6.787], [6.994, 3.451, 13.993], [5.783, 1.675, 6.216], [3.136, 2.977, 6.222], [10.181, 3.852, 12.376], [4.432, 2.27, 5.489], [4.484, 4.934, 17.466], [7.929, 3.869, 6.56], [2.926, 6.201, 10.473], [1.462, 0.25, 10.716], [6.676, 9.743, 8.174], [6.801, 7.912, 6.431], [5.627, 1.62, 7.851], [6.175, 0.134, 5.774], [9.934, 6.348, 13.116], [0.434, 5.36, 7.174], [0.163, 8.031, 6.481], [10.256, 8.519, 9.67], [0.661, 9.343, 10.738], [8.078, 4.611, 13.697], [5.109, 7.248, 13.262], [0.928, 6.899, 7.387], [2.892, 5.455, 8.964], [7.207, 5.324, 6.449], [4.596, 0.195, 11.411], [2.98, 3.668, 11.497], [3.642, 5.129, 11.457], [2.558, 3.325, 13.015], [0.807, 2.01, 19.878], [2.211, -0.296, 23.32], [10.955, 7.809, 25.33], [7.846, 3.485, 20.703], [5.686, 6.661, 17.445], [3.958, 1.12, 23.803], [2.178, 5.842, 19.465], [3.974, 7.657, 17.917], [7.46, -0.249, 25.274], [3.982, 0.813, 21.671], [10.956, 6.369, 23.806], [7.879, -0.257, 16.831], [5.754, 6.867, 19.51], [9.106, 4.759, 21.295], [5.707, 7.484, 23.516], [2.113, 8.473, 19.405], [2.311, 10.001, 21.191], [10.974, 0.908, 21.657], [5.708, 8.957, 24.904], [9.218, 4.955, 23.32], [3.957, -0.249, 25.276], [9.204, 7.481, 23.518], [2.714, 4.008, 18.077], [4.115, 8.865, 21.051], [6.892, 2.21, 18.293], [7.454, 7.81, 25.332], [5.707, 2.235, 23.512], [7.459, 5.0, 25.275], [5.708, 3.706, 24.903], [2.08, 4.792, 21.249], [9.833, 7.896, 15.595], [10.96, 5.0, 25.28], [3.958, 5.002, 25.278], [3.958, 7.811, 25.33], [9.218, -0.296, 23.32], [2.21, 4.954, 23.32], [10.96, -0.251, 25.278], [9.224, 8.787, 17.34], [11.004, 6.16, 21.578], [9.208, 2.232, 23.518], [2.073, 0.596, 19.634], [10.933, 8.893, 21.287], [1.434, 4.98, 16.904], [2.207, 7.482, 23.519], [10.626, 7.122, 17.853], [3.817, 7.241, 19.982], [3.956, 6.371, 23.805], [7.455, 6.371, 23.806], [2.208, 8.956, 24.905], [1.088, 2.591, 17.815], [9.362, 1.2, 19.612], [10.816, 3.63, 21.09], [5.712, -0.292, 23.319], [10.959, 2.559, 25.327], [9.208, 8.955, 24.905], [7.456, 2.561, 25.329], [2.21, 2.232, 23.516], [2.21, 3.705, 24.905], [10.919, 7.399, 19.918], [3.96, 2.56, 25.329], [7.69, 6.245, 21.673], [7.577, 7.412, 20.107], [7.457, 1.122, 23.804], [7.781, 7.194, 17.801], [7.404, 8.954, 21.274], [9.211, 3.706, 24.904], [5.727, -0.148, 21.161], [9.26, 3.737, 18.392], [9.17, -0.267, 21.165], [10.959, 1.119, 23.803], [5.709, 4.956, 23.318], [9.164, 6.028, 19.621], [5.738, 3.343, 17.135], [0.77, 9.559, 15.069], [5.588, 8.89, 14.327], [8.184, 0.671, 15.067], [1.992, 0.525, 15.099], [3.692, 6.051, 21.589], [6.897, 4.841, 17.766], [2.57, 3.311, 19.963], [2.526, 8.782, 17.645], [1.732, 5.536, 14.338], [7.574, 1.977, 14.035], [1.1, 6.768, 12.94], [6.037, -0.251, 19.169], [9.49, 5.187, 16.353], [5.776, 7.849, 15.852], [7.152, 9.784, 14.292], [5.068, 9.308, 12.126], [7.469, 0.888, 21.641], [5.653, 1.335, 16.353], [8.605, 5.435, 17.929], [1.991, 7.879, 16.158], [6.54, 0.521, 17.714], [3.096, 3.101, 15.499], [10.205, 3.296, 16.604], [0.655, 6.515, 16.066], [8.264, 2.572, 19.325], [9.759, -0.045, 14.612], [9.231, 8.743, 19.455], [3.299, -0.158, 17.313], [8.995, 2.023, 16.212], [3.618, 1.07, 16.019], [0.613, 3.261, 14.935], [4.372, 10.222, 14.796], [6.215, 3.801, 15.4], [0.541, 9.682, 17.084], [4.034, 2.478, 17.689]]}, "run_times": ["melt and quench of 2 cells with the learned potential PET-MAD, 64 runs (180 atoms): 3,320 to 6,117 s each on 4 vCPUs (AMD EPYC, Intel Xeon).", "r²SCAN relaxation, 128 runs (180 atoms): 128 to 906 s each on 16 vCPUs (AMD EPYC, Intel Xeon).", "HSE06 single point, 4 runs (180 atoms): 454 to 671 s each on 16 vCPUs (AMD EPYC)."]}